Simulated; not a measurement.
{"formula": "Rb3Na2IrO6", "space_group": "C2/m", "property": "relaxed structure and formation energy", "method": {"name": "r²SCAN", "program": "Our DFT code, and our DFT code for spin–orbit coupling, in r²SCAN's locally collinear form", "known_error": "On oxides and halides in our tests, it missed measured formation enthalpies by 0.07 eV per atom and volumes by 1% on average. Its competing phases and elements may have used any of our builds. Put on one zero, their energies agreed within 0.13 meV per atom in nine of ten, but about one magnetic run in fifty ended in another state."}, "notes": ["A learned potential took the relaxation's first steps, and DFT finished it. No distortion of lower symmetry was looked for, except any that an order of spins or orbitals brings, so the crystal may be unstable against one.", "The hull is built from a list of measured and predicted phases of these elements, in the same method. Most of those were relaxed by a learned potential and then loosely by DFT, which in a few left the potential's cell as it was.", "In our tests the cohesive energies of 22 transition metals missed by 0.4 eV per atom on average, and a compound carries its elements' errors in proportion.", "The states at the Fermi level are averaged over about 0.1 eV.", "A label such as Rb1 counts that element's sites, in the structure's order.", "The formation energy is relative to bcc Rb, bcc Na, fcc Ir and O₂ molecules.", "Our list of phases has no other structure of this formula, so none was compared.", "Without a U, r²SCAN can turn an insulating oxide or halide with moments into a metal.", "The magnetic orders were compared without spin–orbit coupling, which is strong on Ir, and can change which is lowest.", "r²SCAN can give a metal moments that are too large, or that the real one lacks, and can choose the wrong order."], "values": {"formation_energy_eV_per_atom": -1.311, "energy_above_hull_meV_per_atom": 38, "cohesive_energy_eV_per_atom": 3.69, "band_gap_eV": 0.0, "states_at_fermi_level_per_eV_per_atom": 0.52, "unenhanced_sommerfeld_coefficient_mJ_per_K2_per_mol_of_atoms": 1.23, "density_g_per_cm3": 5.24, "volume_Å3_per_atom": 15.6, "magnetic_order": "ferromagnetic", "kind_of_order_is_decided_in_this_method": true, "net_moment_μB_per_formula_unit": 2.0, "formation_energy_with_spin_orbit_eV_per_atom": -1.321, "band_gap_with_spin_orbit_eV": 0.0, "states_at_fermi_level_with_spin_orbit_per_eV_per_atom": 0.28, "dimensions_of_bonding": 3, "is_polar": false, "nearest_neighbours_Å": {"Ir–O": 1.92, "Na–O": 2.43, "Rb–O": 2.69}, "neighbours": {"Rb1": "6 O (4 at 2.69 and 2 at 3.06 Å)", "Rb2": "6 O (2 at 2.71, 2 at 2.72 and 2 at 3.04 Å)", "Na": "6 O (2 at 2.43, 2 at 2.47 and 2 at 2.48 Å)", "Ir": "6 O (4 at 1.92 and 2 at 1.94 Å) [IrO₆ octahedron]", "O1": "1 Ir at 1.94 Å, 2 Na at 2.47 Å and 3 Rb (2 at 2.72 and 1 at 3.06 Å)", "O2": "1 Ir at 1.92 Å, 2 Na at 2.43 and 2.48 Å and 3 Rb (1 at 2.69, 1 at 2.71 and 1 at 3.04 Å)"}, "shortest_distances_of_other_pairs_Å": {"Rb–Rb": 3.33, "Na–Na": 3.39, "Na–Ir": 3.42, "Rb–Na": 3.6, "Rb–Ir": 3.66}, "lowest_mixture_of_other_formulas": [{"formula": "Na4IrO5", "space_group": "P-1", "share_of_atoms": 0.417, "formation_energy_eV_per_atom": -1.471, "structure_is_by_analogy": true}, {"formula": "Rb3IrO4", "space_group": "I4/mmm", "share_of_atoms": 0.333, "formation_energy_eV_per_atom": -1.363, "structure_is_from": "Alexandria"}, {"formula": "Rb2O2", "space_group": "Immm", "share_of_atoms": 0.25, "formation_energy_eV_per_atom": -1.125, "structure_is_from": "the Materials Project"}], "energy_above_that_mixture_meV_per_atom": 38}, "structure": {"cell": {"a": 5.943, "b": 10.286, "c": 6.422, "beta": 107.55}, "sites": [["Rb", "2a", 0, 0, 0], ["Rb", "4g", 0, 0.3234, 0], ["Na", "4h", 0, 0.1649, 0.5], ["Ir", "2d", 0, 0.5, 0.5], ["O", "4i", 0.2959, 0, 0.6847], ["O", "8j", 0.1941, 0.3671, 0.6744]], "relaxed_in": "r²SCAN", "before_relaxation": {"source": "a calculated one from the Alexandria database", "space_group": "C2/m", "cell": {"a": 6.069, "b": 10.51, "c": 6.482, "beta": 107.75}, "sites": [["Rb", "2a", 0, 0, 0], ["Rb", "4g", 0, 0.3251, 0], ["Na", "4h", 0, 0.1656, 0.5], ["Ir", "2d", 0, 0.5, 0.5], ["O", "4i", 0.2977, 0, 0.6845], ["O", "8j", 0.1935, 0.3674, 0.6761]]}}, "notes_on_the_results": {"notes": ["The values with spin–orbit coupling rest on a further run, with no atom moved and the spins started along c. All the others leave it out. In our tests on six compounds, our DFT code and VASP differed by 0.01 eV per atom on average in the coupling's effect on the formation energy. The states vary steeply with energy near the Fermi level, so their average can be far from the density at that level itself.", "Through its 6 O, Na shares edges with 3 Na and 3 Ir. Through its 6 O, Ir shares edges with 6 Na. That count leaves out Rb.", "With spin–orbit coupling it has no gap, as the last band that the electrons could fill and the next, of both spins together, touch. Without it there is none, as they overlap by at least 0.16 eV. Spin–orbit coupling's change in the states at the Fermi level is so large that it may come from a sharp peak in the density of states, and is then unreliable.", "The spins' common axis was held where it started, and another may be lower in energy.", "With spin–orbit coupling, Ir's spin density can point many ways within each atom, and r²SCAN has no unique form for that. The run with it takes the locally collinear form, which follows the spin's direction at each point. The gap and Ir's spin can depend strongly on that choice, and on the code. The projected form, which is our DFT code's default and takes only the spin along one axis, tends to give narrower gaps, and the multicollinear form wider ones. None is known to be the most accurate. We haven't tested this form's energies or densities of states against another code."]}, "run_times": {"relaxation_and_ground_state": ["The learned potential PET-MAD, first guess at the structure, which DFT may not use (12 atoms): 12 s on 4 vCPUs (AMD EPYC).", "Our DFT code, r²SCAN single point, 5 runs (12 atoms): from 11 s (100 k-points, light settings) to 58 s (120 k-points, spin-polarised, light settings) on 4 vCPUs (Intel Xeon), summing to 2.5 min.", "Our DFT code, r²SCAN single point, 10 runs (spin-polarised): from 5 s (24 atoms, 50 k-points, light settings) to 75 s (24 atoms, 288 k-points) on 16 vCPUs, summing to 3.7 min.", "Our DFT code, r²SCAN relaxation, 2 runs (spin-polarised, 5 steps): 10 s (12 atoms, 192 k-points) and 50 s (24 atoms, 100 k-points) on 16 vCPUs.", "Our DFT code, r²SCAN single point with band energies, 3 runs (12 atoms, 576 k-points, spin-polarised): from 15 s (bands at 50 k-points) to 78 s (bands at 366 k-points) on 16 vCPUs, summing to 1.9 min.", "Our DFT code, r²SCAN single point (12 atoms, 100 k-points, with the density of states on a finer mesh, spin-polarised): 3.2 min on 4 vCPUs (Intel Xeon).", "Our DFT code, r²SCAN+SOC single point (12 atoms, 100 k-points, with the density of states on a finer mesh): 22 min on 4 vCPUs (Intel Xeon).", "Our DFT code, r²SCAN+SOC single point with band energies (12 atoms, 100 k-points, bands at 19 k-points, with a search for the band edges over many further k-points): 1.8 min on 4 vCPUs (Intel Xeon).", "Together these used 3.7 vCPU-hours."]}}